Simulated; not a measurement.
{"material": "amorphous Hf₅₁Zr₂₉Al₂₀ oxide", "family": "amorphous high-κ oxides", "design": {"base": "Hf", "second": "Zr", "second_percent": 29, "third": "Al", "third_percent": 20, "fourth": null, "fourth_percent": 0, "nitrogen": 0}, "nominal_atomic_percent": {"Al": 6.9, "Hf": 17.59, "O": 65.52, "Zr": 10.0}, "method": "One cell of this glass, which learned potentials quenched from the melt and DFT then relaxed. One cell's values scatter about the glass's. Springs kept the hot anions from pairing. So fast a quench leaves more disorder than a real glass has, and the composition may really crystallise or unmix. VASP then calculated the cells in r²SCAN+rVV10 at one k-point, without spin. A cell counts as relaxed if no force is over 0.15 eV/Å. A learned potential proposes how the ions follow a strain or a field, and directions in which it slides are pinned. That can leave one cell's modulus a fifth too high. The moduli are Voigt's averages, an upper bound. Neighbours are counted within 1.32 times the cation's usual distance to its three nearest anions, and their means are over the cations. The mean bond length averages each kind of bond's median. The formation energy is from the elements' crystals and molecules, whose runs had their own cutoff and k-meshes, with no correction. The electrons' responses are plain r²SCAN's. The spectrum is of independent electrons on a finer mesh, with the empty bands raised by HSE06's shift. Tauc's line is fitted where α is 30,000 to 200,000 per cm, and no gap is given where it ends well below the cells' lowest transitions. The index is at 633 nm, from ε∞ in a finite field, with that spectrum's dispersion.", "check_against_measurements": {"summary": "Against measurements on dense films and bulk glasses of oxides and oxynitrides, this method's mean error, and its root-mean-square error in a change, were: density 1% low and 5% (45 cases); Young's modulus 18% low and 21% (29 cases); index 1% high and 3% (34 cases); dielectric constant κ 3% low and 37% (76 cases); Tauc gap 13% low and 23% (31 cases, and 1 with no value). Over amorphous materials of all sorts, they were 1% high and 2% for 50 bond lengths, and 1% high and 13% for 53 coordination numbers. No formation energy or thermal conductivity was compared.", "properties": {"density": {"bar": "met", "least_change_taken_as_resolved": "12%"}, "Young's modulus": {"bar": "missed, with an error in a change of 21% (23% among films), against a bar of 11% and 64% for predicting no change", "least_change_taken_as_resolved": "26%"}, "refractive index": {"bar": "missed, with an error in a change of 4.1% among films, against a bar of 3.5% and 19% for predicting no change", "least_change_taken_as_resolved": "7%"}, "dielectric constant κ": {"bar": "missed, with an error in a change of 37% (45% among films), against a bar of 15% and 90% for predicting no change", "least_change_taken_as_resolved": "57%"}, "Tauc gap": {"bar": "missed, with an error in a change of 23%, against a bar of 9% and 39% for predicting no change", "least_change_taken_as_resolved": "26%"}, "mean bond length": {"bar": "missed, with an error in a change of 2.7% among films, against a bar of 2% and 22% for predicting no change", "least_change_taken_as_resolved": "4%"}, "mean coordination number": {"bar": "missed, with an error in a change of 13% (15% among films), against a bar of 10% and 69% for predicting no change", "least_change_taken_as_resolved": "17%"}}}, "atoms_in_the_cell": {"Al": 6, "Hf": 17, "O": 63, "Zr": 10}, "density_g_per_cm3": 7.249, "youngs_modulus_gpa": 145.5, "mean_coordination": 6.182, "mean_bond_length_angstrom": 2.076, "formation_energy_ev_per_atom": -3.615, "static_dielectric_constant": 17.955, "refractive_index": 2.057, "tauc_gap_ev": 5.225, "bulk_modulus_gpa": 120.87, "shear_modulus_gpa": 55.989, "electronic_dielectric_constant": 4.11, "hse06_gap_between_levels_at_gamma_ev": 4.889, "failures": [], "structure_from_the_learned_potential": {"cubic_cell_side_angstrom": 10.554, "positions_angstrom": {"Al": [[8.993, 0.799, 9.461], [4.553, 2.224, 4.766], [9.744, 7.241, 1.872], [8.356, 6.469, 9.804], [5.542, 10.516, 7.048], [5.316, 8.076, 5.116]], "Hf": [[9.784, 0.04, 1.545], [9.977, 3.945, 0.749], [2.256, 0.547, 6.818], [9.097, 3.436, 3.947], [7.559, 8.451, 7.81], [4.841, 3.22, 7.774], [3.109, 6.652, 6.777], [9.567, 1.203, 6.501], [1.309, 5.204, 3.461], [9.335, 9.109, 4.381], [7.151, 6.286, 2.59], [6.093, 0.649, 10.186], [4.817, 9.275, 1.828], [5.14, 6.343, 10.464], [2.05, 7.514, 1.097], [1.57, 3.62, 6.223], [10.264, 6.491, 6.099]], "O": [[10.466, 10.463, 9.967], [8.769, 10.107, 8.066], [5.57, 0.895, 5.497], [1.193, 7.516, 7.267], [3.791, 7.088, 8.631], [2.945, 4.63, 7.485], [0.291, 3.423, 2.587], [7.984, 0.066, 0.117], [8.809, 2.046, 8.23], [6.757, 6.921, 9.204], [2.02, 10.481, 8.783], [7.294, 4.559, 3.955], [0.386, 10.186, 6.686], [2.786, 9.213, 2.208], [8.293, 5.775, 6.574], [1.744, 5.687, 5.501], [0.116, 8.649, 1.486], [3.957, 7.991, 0.371], [5.965, 7.61, 1.557], [1.259, 1.093, 1.39], [3.872, 9.918, 7.269], [8.297, 9.811, 2.763], [3.261, 2.237, 6.328], [9.287, 7.589, 8.829], [8.389, 6.862, 0.903], [5.906, 5.062, 1.388], [2.211, 3.613, 4.245], [9.697, 2.043, 0.195], [6.491, 2.53, 0.078], [0.395, 5.956, 1.548], [10.102, 5.186, 4.427], [5.068, 3.704, 5.707], [2.276, 0.069, 4.879], [0.254, 2.209, 5.068], [6.219, 6.822, 4.263], [6.634, 4.142, 7.618], [5.869, 2.356, 3.477], [8.31, 1.914, 2.799], [3.178, 2.529, 9.33], [4.789, 4.59, 9.398], [3.517, 1.669, 3.406], [8.436, 4.42, 1.935], [8.955, 4.82, 9.656], [1.098, 3.659, 10.228], [8.557, 2.981, 5.853], [9.002, 8.18, 6.224], [3.494, 8.058, 5.291], [0.023, 4.675, 7.168], [6.314, 8.99, 6.289], [8.804, 7.316, 3.358], [8.382, 0.208, 5.208], [0.422, 7.871, 4.599], [5.405, 9.34, 3.768], [1.627, 8.24, 9.795], [0.172, 10.403, 3.442], [2.385, 6.838, 3.026], [5.609, 1.438, 8.18], [6.11, 9.625, 8.698], [0.93, 2.055, 7.606], [5.092, 6.525, 6.384], [5.99, 0.344, 1.748], [4.263, 10.407, 10.553], [3.043, 5.739, 0.53]], "Zr": [[6.457, 5.2, 5.71], [2.095, 8.8, 4.056], [0.204, 8.981, 8.427], [1.619, 1.627, 3.408], [6.77, 0.496, 3.732], [6.705, 3.2, 1.878], [2.76, 4.529, 9.539], [8.642, 4.038, 7.725], [1.399, 1.571, 9.982], [3.514, 9.092, 9.177]]}}, "structure_relaxed_by_dft": {"cubic_cell_side_angstrom": 10.543, "positions_angstrom": {"Al": [[8.99, 0.809, 9.457], [4.56, 2.223, 4.761], [9.73, 7.245, 1.893], [8.341, 6.472, 9.813], [5.541, 10.494, 7.039], [5.299, 8.061, 5.117]], "Hf": [[9.746, 0.081, 1.556], [9.983, 3.957, 0.745], [2.267, 0.539, 6.792], [9.105, 3.42, 3.942], [7.551, 8.435, 7.808], [4.824, 3.213, 7.774], [3.1, 6.636, 6.763], [9.552, 1.208, 6.504], [1.321, 5.201, 3.451], [9.336, 9.109, 4.386], [7.143, 6.268, 2.597], [6.079, 0.642, 10.172], [4.805, 9.264, 1.822], [5.12, 6.329, 10.474], [2.026, 7.523, 1.088], [1.555, 3.611, 6.205], [10.254, 6.482, 6.083]], "O": [[10.459, 10.46, 9.956], [8.759, 10.116, 8.055], [5.557, 0.882, 5.495], [1.191, 7.493, 7.263], [3.755, 7.051, 8.635], [2.949, 4.618, 7.45], [0.301, 3.429, 2.579], [7.971, 0.079, 0.121], [8.824, 2.062, 8.239], [6.739, 6.905, 9.215], [2.011, 10.463, 8.752], [7.309, 4.553, 3.965], [0.388, 10.176, 6.641], [2.775, 9.217, 2.197], [8.282, 5.79, 6.586], [1.743, 5.682, 5.48], [0.118, 8.645, 1.507], [3.942, 7.989, 0.37], [5.945, 7.587, 1.561], [1.262, 1.102, 1.387], [3.872, 9.885, 7.247], [8.281, 9.783, 2.765], [3.263, 2.233, 6.315], [9.266, 7.601, 8.848], [8.375, 6.849, 0.926], [5.904, 5.036, 1.392], [2.214, 3.604, 4.242], [9.686, 2.044, 0.209], [6.475, 2.533, 0.048], [0.388, 5.952, 1.545], [10.1, 5.166, 4.422], [5.063, 3.704, 5.702], [2.299, 0.085, 4.854], [0.239, 2.217, 5.046], [6.198, 6.803, 4.262], [6.624, 4.134, 7.622], [5.906, 2.349, 3.5], [8.349, 1.877, 2.779], [3.179, 2.53, 9.279], [4.774, 4.578, 9.396], [3.533, 1.683, 3.384], [8.426, 4.392, 1.933], [8.964, 4.833, 9.656], [1.117, 3.648, 10.228], [8.557, 2.988, 5.865], [9.02, 8.181, 6.245], [3.481, 8.049, 5.281], [0.029, 4.678, 7.163], [6.321, 8.978, 6.273], [8.796, 7.299, 3.382], [8.37, 0.211, 5.208], [0.428, 7.859, 4.596], [5.381, 9.32, 3.762], [1.613, 8.24, 9.779], [0.169, 10.399, 3.447], [2.385, 6.846, 3.015], [5.602, 1.421, 8.165], [6.096, 9.598, 8.696], [0.923, 2.045, 7.569], [5.091, 6.537, 6.396], [5.973, 0.355, 1.743], [4.24, 10.404, 10.533], [3.038, 5.737, 0.532]], "Zr": [[6.448, 5.197, 5.71], [2.094, 8.801, 4.039], [0.197, 8.979, 8.396], [1.629, 1.629, 3.39], [6.761, 0.477, 3.736], [6.705, 3.178, 1.861], [2.752, 4.548, 9.51], [8.626, 4.045, 7.73], [1.405, 1.564, 9.965], [3.506, 9.077, 9.163]]}}, "run_times": ["melt and quench on the learned potential PET-MAD-S 1.6 (with VASP's single points, to correct its pressure), 6 runs (96 to 104 atoms): 3,926 to 6,239 s each on 4 vCPUs (AMD EPYC, Intel Xeon).", "r²SCAN+rVV10 relaxation in VASP, 6 runs (96 to 104 atoms): 294 to 819 s each on 16 vCPUs (AMD EPYC).", "r²SCAN response to a field in VASP, 4 runs (96 to 104 atoms): 1,230 to 1,479 s each on 16 vCPUs (AMD EPYC, Intel Xeon).", "r²SCAN+rVV10 force constants in VASP, 4 runs (96 to 104 atoms): 505 to 860 s each on 16 vCPUs (AMD EPYC, Intel Xeon).", "r²SCAN+rVV10 elastic constants in VASP, 6 runs (96 to 104 atoms): 767 to 1,356 s each on 16 vCPUs (AMD EPYC, Intel Xeon).", "HSE06 levels in VASP, 4 runs (96 to 104 atoms): 240 to 295 s each on 16 vCPUs (AMD EPYC).", "r²SCAN optical spectrum in VASP, 4 runs (96 to 104 atoms): 607 to 860 s each on 16 vCPUs (AMD EPYC, Intel Xeon)."]}